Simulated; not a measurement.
{"formula": "Ba2EuV2O8", "space_group": "R-3m", "property": "relaxed structure and formation energy", "method": {"name": "r²SCAN", "program": "dft", "known_error": "On oxides and halides in our tests, it missed measured formation enthalpies by 0.07 eV per atom and volumes by 1% on average. Its competing phases and elements may have used any of our builds. Put on one zero, their energies agreed within 0.13 meV per atom in nine of ten, but about one magnetic run in fifty ended in another state."}, "notes": ["A learned potential took the relaxation's first steps, and DFT finished it. No distortion of lower symmetry was looked for, except any that an order of spins or orbitals brings, so the crystal may be unstable against one.", "The hull is built from a list of measured and predicted phases of these elements, in the same method. Most of those were relaxed by a learned potential and then loosely by DFT, which in a few left the potential's cell as it was.", "In our tests the cohesive energies of 22 transition metals missed by 0.4 eV per atom on average, and a compound carries its elements' errors in proportion.", "A label such as O1 counts that element's sites, in the structure's order.", "The formation energy is relative to bcc Ba, distorted bcc Eu (antiferromagnetic in r²SCAN), bcc V and O₂ molecules.", "Our list of phases has no other structure of this formula, so none was compared.", "r²SCAN can make the volume of a compound of divalent Eu 5% too small.", "r²SCAN can choose the wrong magnetic order, or give one to a crystal that really has none."], "caution": "Some of these results are doubtful; see the notes after them.", "structure": {"cell": {"a": 5.727, "c": 21.003}, "sites": [["Ba", "6c", 0, 0, 0.2029], ["Eu", "3a", 0, 0, 0], ["V", "6c", 0, 0, 0.4027], ["O", "6c", 0, 0, 0.3224], ["O", "18h", 0.1694, 0.8306, 0.0962]], "relaxed_in": "r²SCAN", "before_relaxation": {"source": "a calculated one from the Open Quantum Materials Database", "space_group": "R-3m", "cell": {"a": 5.689, "c": 21.035}, "sites": [["Ba", "6c", 0, 0, 0.2027], ["Eu", "3a", 0, 0, 0], ["V", "6c", 0, 0, 0.4023], ["O", "6c", 0, 0, 0.3216], ["O", "18h", 0.1662, 0.8338, 0.0957]]}}, "values": {"formation_energy_eV_per_atom": -3.103, "energy_above_hull_meV_per_atom": 37, "cohesive_energy_eV_per_atom": 6.05, "band_gap_eV": 0.27, "gap_is_direct": true, "least_direct_gap_eV": 0.27, "density_g_per_cm3": 5.48, "volume_Å3_per_atom": 15.3, "magnetic_order": "ferromagnetic", "kind_of_order_is_decided_in_this_method": false, "net_moment_μB_per_formula_unit": 7.0, "dimensions_of_bonding": 3, "is_polar": false, "nearest_neighbours_Å": {"V–O": 1.69, "Ba–O": 2.51, "Eu–O": 2.63}, "neighbours": {"Ba": "10 O (1 at 2.51, 3 at 2.80 and 6 at 2.95 Å)", "Eu": "12 O (6 at 2.63 and 6 at 3.31 Å) [distorted EuO₁₂ icosahedron]", "V": "4 O (1 at 1.69 and 3 at 1.72 Å) [VO₄ tetrahedron]", "O1": "1 V at 1.69 Å, 1 Ba at 2.51 Å and 3 Eu at 3.31 Å", "O2": "1 V at 1.72 Å, 1 Eu at 2.63 Å and 3 Ba (1 at 2.80 and 2 at 2.95 Å)"}, "shortest_distances_of_other_pairs_Å": {"Ba–V": 3.55, "Eu–V": 3.61, "Ba–Ba": 3.64}, "lowest_mixture_of_other_formulas": [{"formula": "Ba3V2O8", "space_group": "R-3m", "share_of_atoms": 0.667, "formation_energy_eV_per_atom": -3.145, "structure_is_from": "the Materials Project"}, {"formula": "Eu2VO5", "space_group": "C2/c", "share_of_atoms": 0.205, "formation_energy_eV_per_atom": -3.15, "structure_is_by_analogy": true}, {"formula": "EuVO3", "space_group": "Pnma", "share_of_atoms": 0.128, "formation_energy_eV_per_atom": -3.09, "structure_is_from": "the Materials Project"}], "energy_above_that_mixture_meV_per_atom": 37}, "notes_on_the_results": {"notes": ["Through its 10 O, Ba shares faces with 3 Ba and 4 Eu, edges with 3 V, and corners with 6 Ba and 4 V. Through its 12 O, Eu shares faces with 8 Ba, and edges with 6 Eu and 6 V. Through its 4 O, V shares edges with 3 Ba and 3 Eu, and corners with 4 Ba.", "The magnetic order is undecided, since the lowest states are too close to rank with confidence.", "The band gap is direct, at the zone-boundary point k = (0.5, 0, 0.5). Both edges of the gap belong to the majority spin. r²SCAN puts europium's filled 4f states too high, so the real gap may be much wider than r²SCAN's. Here k is in the reciprocal axes of the conventional cell."]}, "run_times": {"relaxation_and_ground_state": ["The learned potential PET-OMat, first guess at the structure, which DFT may not use (13 atoms): 7 s on 4 vCPUs (AMD EPYC).", "r²SCAN single point, 7 runs (spin-polarised): from 23 s (13 atoms, 108 k-points, light settings) to 38 s (13 atoms, 196 k-points) on 4 vCPUs (Intel Xeon), summing to 3.6 min.", "r²SCAN single point, 3 runs (26 atoms, spin-polarised): from 11 s (64 k-points, light settings) to 28 s (98 k-points) on 16 vCPUs, summing to 59 s.", "r²SCAN relaxation (13 atoms, 108 k-points, spin-polarised, 7 steps): 12 s on 16 vCPUs (Intel Xeon).", "r²SCAN single point with band energies, 3 runs (13 atoms, 196 k-points, spin-polarised): from 13 s (bands at 12 k-points) to 20 s (bands at 38 k-points) on 16 vCPUs (Intel Xeon), summing to 51 s.", "Together these used 47 vCPU-minutes."]}}